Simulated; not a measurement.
{"material": "amorphous Zr₄₃Si₃₁Ta₂₆ oxide", "family": "amorphous high-κ oxides", "design": {"base": "Zr", "second": "Ta", "second_percent": 26, "third": "Si", "third_percent": 31, "fourth": null, "fourth_percent": 0, "nitrogen": 0}, "nominal_atomic_percent": {"O": 68.05, "Si": 9.9, "Ta": 8.31, "Zr": 13.74}, "method": "One cell of this glass, which learned potentials quenched from the melt and DFT then relaxed. One cell's values scatter about the glass's. Springs kept the hot anions from pairing. So fast a quench leaves more disorder than a real glass has, and the composition may really crystallise or unmix. VASP then calculated the cells in r²SCAN+rVV10 at one k-point, without spin. A cell counts as relaxed if no force is over 0.15 eV/Å. A learned potential proposes how the ions follow a strain or a field, and directions in which it slides are pinned. That can leave one cell's modulus a fifth too high. The moduli are Voigt's averages, an upper bound. Neighbours are counted within 1.32 times the cation's usual distance to its three nearest anions, and their means are over the cations. The mean bond length averages each kind of bond's median. The formation energy is from the elements' crystals and molecules, whose runs had their own cutoff and k-meshes, with no correction. The electrons' responses are plain r²SCAN's. The spectrum is of independent electrons on a finer mesh, with the empty bands raised by HSE06's shift. Tauc's line is fitted where α is 30,000 to 200,000 per cm, and no gap is given where it ends well below the cells' lowest transitions. The index is at 633 nm, from ε∞ in a finite field, with that spectrum's dispersion.", "check_against_measurements": {"summary": "Against measurements on dense films and bulk glasses of oxides and oxynitrides, this method's mean error, and its root-mean-square error in a change, were: density 1% low and 5% (45 cases); Young's modulus 18% low and 21% (29 cases); index 1% high and 3% (34 cases); dielectric constant κ 3% low and 37% (76 cases); Tauc gap 13% low and 23% (31 cases, and 1 with no value). Over amorphous materials of all sorts, they were 1% high and 2% for 50 bond lengths, and 1% high and 13% for 53 coordination numbers. No formation energy or thermal conductivity was compared.", "properties": {"density": {"bar": "met", "least_change_taken_as_resolved": "12%"}, "Young's modulus": {"bar": "missed, with an error in a change of 21% (23% among films), against a bar of 11% and 64% for predicting no change", "least_change_taken_as_resolved": "26%"}, "refractive index": {"bar": "missed, with an error in a change of 4.1% among films, against a bar of 3.5% and 19% for predicting no change", "least_change_taken_as_resolved": "7%"}, "dielectric constant κ": {"bar": "missed, with an error in a change of 37% (45% among films), against a bar of 15% and 90% for predicting no change", "least_change_taken_as_resolved": "57%"}, "Tauc gap": {"bar": "missed, with an error in a change of 23%, against a bar of 9% and 39% for predicting no change", "least_change_taken_as_resolved": "26%"}, "mean bond length": {"bar": "missed, with an error in a change of 2.7% among films, against a bar of 2% and 22% for predicting no change", "least_change_taken_as_resolved": "4%"}, "mean coordination number": {"bar": "missed, with an error in a change of 13% (15% among films), against a bar of 10% and 69% for predicting no change", "least_change_taken_as_resolved": "17%"}}}, "known_limit": "In the comparison with measurements, five of nine films with much La or Zr had a calculated κ of 1.6 to 1.8 times the measured one, though two of LaLuO₃ had a third too little. So a rise in κ that comes from adding either may not be real.", "atoms_in_the_cell": {"O": 68, "Si": 10, "Ta": 8, "Zr": 14}, "density_g_per_cm3": 5.225, "youngs_modulus_gpa": 95.254, "mean_coordination": 5.438, "mean_bond_length_angstrom": 1.968, "formation_energy_ev_per_atom": -3.226, "static_dielectric_constant": 13.366, "refractive_index": 1.954, "tauc_gap_ev": 5.004, "bulk_modulus_gpa": 78.101, "shear_modulus_gpa": 36.729, "electronic_dielectric_constant": 3.702, "hse06_gap_between_levels_at_gamma_ev": 4.845, "failures": [], "structure_from_the_learned_potential": {"cubic_cell_side_angstrom": 10.966, "positions_angstrom": {"O": [[10.55, 0.732, 8.869], [0.38, 7.228, 5.818], [10.627, 1.699, 3.0], [1.264, 6.247, 10.621], [2.283, 2.113, 3.18], [6.995, 10.69, 3.353], [5.752, 3.529, 5.569], [6.96, 4.416, 3.43], [9.438, 2.829, 9.56], [7.651, 3.217, 7.583], [9.455, 5.084, 3.695], [7.12, 7.882, 7.457], [10.091, 1.845, 6.542], [2.75, 4.02, 10.307], [5.026, 9.448, 5.715], [10.334, 9.201, 4.074], [5.559, 6.483, 2.271], [6.612, 3.623, 10.246], [4.579, 10.731, 7.83], [8.647, 3.312, 1.678], [1.237, 5.539, 4.285], [9.219, 10.336, 2.216], [1.672, 8.233, 1.56], [3.831, 10.928, 3.864], [10.835, 5.082, 9.174], [10.943, 8.065, 8.515], [6.918, 1.337, 1.256], [1.788, 0.661, 7.312], [3.898, 1.4, 0.85], [5.82, 9.262, 9.273], [0.935, 0.41, 4.819], [0.356, 9.837, 10.485], [2.797, 10.83, 9.749], [4.785, 4.177, 1.155], [1.338, 3.256, 8.492], [8.683, 8.21, 9.373], [9.112, 6.2, 6.572], [4.102, 1.668, 6.065], [1.92, 9.105, 4.976], [4.512, 7.392, 8.227], [3.185, 6.148, 1.358], [2.583, 9.148, 7.66], [3.14, 8.143, 10.439], [2.36, 5.754, 8.358], [8.016, 5.775, 1.496], [6.756, 0.928, 6.752], [10.07, 7.67, 0.916], [8.412, 10.224, 7.768], [1.04, 1.893, 10.78], [3.467, 6.199, 6.149], [3.31, 7.527, 3.665], [5.332, 2.257, 3.454], [10.776, 9.793, 6.634], [10.699, 4.239, 6.472], [4.732, 4.658, 8.058], [7.633, 7.798, 3.022], [1.37, 10.664, 2.384], [4.407, 2.352, 9.213], [7.884, 2.168, 4.222], [7.307, 1.114, 9.442], [9.486, 1.215, 0.406], [8.077, 9.211, 5.527], [8.34, 5.781, 9.337], [6.939, 7.911, 0.436], [1.963, 3.138, 5.665], [4.526, 9.73, 1.661], [5.339, 6.016, 10.23], [3.892, 4.745, 3.551]], "Si": [[10.518, 1.67, 10.197], [2.318, 7.158, 0.494], [8.328, 4.629, 2.581], [4.37, 5.404, 2.163], [1.522, 4.801, 9.376], [1.091, 1.052, 3.287], [3.833, 5.989, 7.732], [6.974, 7.01, 1.729], [6.546, 3.074, 4.227], [0.417, 9.827, 5.143]], "Ta": [[7.75, 2.238, 10.772], [10.45, 5.585, 5.257], [8.292, 9.36, 3.71], [2.945, 1.672, 10.319], [0.922, 2.304, 6.927], [2.195, 6.962, 5.027], [4.809, 4.291, 10.225], [3.922, 9.189, 9.048]], "Zr": [[10.117, 6.935, 10.053], [6.384, 9.806, 7.135], [0.845, 9.98, 8.531], [8.596, 1.231, 7.722], [9.101, 4.554, 8.015], [10.869, 9.408, 1.31], [3.546, 2.989, 4.421], [8.741, 1.373, 2.574], [6.767, 7.382, 9.439], [9.168, 8.353, 7.33], [3.03, 9.336, 2.834], [5.553, 2.453, 7.299], [5.265, 0.457, 2.36], [3.491, 10.629, 6.067]]}}, "structure_relaxed_by_dft": {"cubic_cell_side_angstrom": 10.916, "positions_angstrom": {"O": [[10.563, 0.798, 8.767], [0.316, 7.19, 5.706], [10.585, 1.686, 2.969], [1.241, 6.208, 10.585], [2.29, 2.152, 3.156], [6.935, 10.661, 3.375], [5.743, 3.513, 5.595], [6.904, 4.411, 3.402], [9.384, 2.823, 9.527], [7.632, 3.171, 7.533], [9.413, 5.04, 3.647], [7.091, 7.82, 7.429], [10.05, 1.715, 6.383], [2.732, 3.995, 10.288], [4.996, 9.369, 5.682], [10.299, 9.226, 4.001], [5.525, 6.5, 2.267], [6.59, 3.621, 10.197], [4.594, 10.73, 7.784], [8.6, 3.29, 1.634], [1.252, 5.404, 4.358], [9.118, 10.293, 2.178], [1.639, 8.196, 1.556], [3.795, 10.875, 3.842], [10.767, 5.061, 9.141], [0.011, 8.002, 8.46], [6.874, 1.315, 1.229], [1.814, 0.646, 7.266], [3.88, 1.419, 0.861], [5.814, 9.261, 9.246], [0.996, 0.407, 4.78], [0.311, 9.819, 10.428], [2.778, 10.793, 9.706], [4.784, 4.153, 1.184], [1.319, 3.227, 8.498], [8.671, 8.184, 9.326], [9.068, 6.143, 6.563], [4.099, 1.662, 6.023], [1.919, 9.04, 4.953], [4.513, 7.387, 8.225], [3.172, 6.105, 1.333], [2.597, 9.112, 7.615], [3.108, 8.114, 10.389], [2.341, 5.74, 8.328], [7.967, 5.76, 1.458], [6.763, 0.881, 6.614], [10.01, 7.641, 0.957], [8.395, 10.157, 7.756], [1.015, 1.893, 10.788], [3.492, 6.204, 6.135], [3.25, 7.444, 3.611], [5.3, 2.259, 3.464], [10.745, 9.74, 6.593], [10.59, 4.143, 6.487], [4.707, 4.656, 8.07], [7.613, 7.737, 3.046], [1.394, 10.641, 2.332], [4.389, 2.342, 9.185], [7.87, 2.191, 4.197], [7.181, 1.13, 9.296], [9.41, 1.155, 0.354], [8.088, 9.149, 5.521], [8.273, 5.766, 9.352], [6.921, 7.947, 0.458], [1.943, 3.099, 5.697], [4.509, 9.688, 1.632], [5.335, 6.016, 10.229], [3.894, 4.765, 3.577]], "Si": [[10.472, 1.669, 10.144], [2.297, 7.129, 0.496], [8.27, 4.606, 2.54], [4.359, 5.394, 2.171], [1.506, 4.78, 9.351], [1.116, 1.068, 3.251], [3.824, 5.988, 7.722], [6.946, 7.007, 1.725], [6.515, 3.078, 4.237], [0.432, 9.789, 5.101]], "Ta": [[7.691, 2.189, 10.668], [10.391, 5.491, 5.229], [8.236, 9.331, 3.697], [2.914, 1.701, 10.285], [0.877, 2.259, 6.925], [2.184, 6.913, 5.014], [4.8, 4.288, 10.198], [3.919, 9.183, 9.024]], "Zr": [[10.063, 6.907, 10.042], [6.363, 9.736, 7.088], [0.852, 9.92, 8.482], [8.572, 1.193, 7.601], [9.026, 4.543, 8.017], [10.792, 9.392, 1.319], [3.525, 3.014, 4.438], [8.696, 1.382, 2.545], [6.738, 7.375, 9.427], [9.148, 8.28, 7.277], [3.022, 9.285, 2.808], [5.548, 2.355, 7.301], [5.234, 0.483, 2.342], [3.478, 10.591, 6.02]]}}, "run_times": ["melt and quench on the learned potential PET-MAD-S 1.6 (with VASP's single points, to correct its pressure), 6 runs (97 to 101 atoms): 6,106 to 6,948 s each on 4 vCPUs (AMD EPYC).", "r²SCAN+rVV10 relaxation in VASP, 6 runs (97 to 101 atoms): 242 to 1,680 s each on 16 vCPUs (AMD EPYC, Intel Xeon).", "r²SCAN response to a field in VASP, 4 runs (97 to 100 atoms): 1,024 to 3,305 s each on 16 vCPUs (AMD EPYC, Intel Xeon).", "r²SCAN+rVV10 force constants in VASP, 4 runs (97 to 100 atoms): 475 to 877 s each on 16 vCPUs (AMD EPYC).", "r²SCAN+rVV10 elastic constants in VASP, 6 runs (97 to 101 atoms): 806 to 1,534 s each on 16 vCPUs (AMD EPYC, Intel Xeon).", "HSE06 levels in VASP, 4 runs (97 to 100 atoms): 160 to 315 s each on 16 vCPUs (AMD EPYC).", "r²SCAN optical spectrum in VASP, 4 runs (97 to 100 atoms): 620 to 913 s each on 16 vCPUs (AMD EPYC)."]}